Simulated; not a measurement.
{"formula": "BaCa2BiAs", "space_group": "P4mm", "property": "refractive index and optical absorption", "method": {"name": "r²SCAN+rVV10 by independent particles, moved to HSE06's gap, without excitons, local fields, phonons or spin–orbit coupling", "program": "dft", "known_error": "In our tests on 54 crystals with direct gaps over 1.2 eV, it missed the refractive index measured below the gap by 3% on average, while Abbe numbers were about a quarter too high, and absorption near the edge was often only half the measured."}, "notes": ["If p, d or f levels of Bi form a band edge, spin–orbit coupling mixes them, which can shrink the spread between polarisations.", "The onsets share the error of HSE06's gap. In our tests on 56 compounds of Tl, Pb or Bi, HSE06 without spin–orbit coupling missed the measured gap by 0.5 eV on average, and was usually too wide.", "The remaining notes are on the crystal's structure and ground state.", "Without spin–orbit coupling, the gap in r²SCAN+rVV10 of a compound of Pb, Bi or Po can be far wider than the real one, as it is in PbTe and Bi₂Te₃.", "With spin–orbit coupling a gap in r²SCAN+rVV10 is usually too narrow, so it needn't be nearer the real one than the gap without."], "caution": "Some of these results are doubtful; see the notes after them.", "structure": {"cell": {"a": 5.318, "c": 7.054}, "sites": [["Ba", "1a", 0, 0, 0], ["Ca", "2c", 0.5, 0, 0.4284], ["Bi", "1b", 0.5, 0.5, 0.1457], ["As", "1a", 0, 0, 0.5571]], "relaxed_in": "r²SCAN+rVV10", "starting_structure": "a calculated one from the Alexandria database"}, "values": {"refractive_index_at_long_wavelengths": 2.7, "electronic_permittivity": 7.29, "refractive_index_at_589_nm": 3.53, "refractive_index_at_589_nm_by_polarisation": {"across c": 3.56, "along c": 3.47}, "birefringence_at_long_wavelengths": 0.06, "birefringence_at_589_nm": 0.084, "abbe_number": null, "onset_of_direct_absorption_at_1_per_μm_eV": 1.95, "onset_above_band_gap_eV": 0.18, "onset_of_direct_absorption_at_10_per_μm_eV": 2.33, "direct_absorption_at_589_nm_per_μm": 4.1, "efficiency_of_an_ideal_solar_cell_0.5_μm_thick_by_direct_absorption_percent": 21.3}, "ground_state": {"method": "r²SCAN+rVV10", "program": "dft", "energy_above_hull_meV_per_atom": 101, "magnetic_order": "none"}, "notes_on_the_results": {"notes": ["Every transition is moved up by 0.15 eV, which makes the least direct gap 1.90 eV, as in HSE06. The band gap in HSE06 is 1.77 eV, and without phonons nothing is absorbed between the two.", "The transition across r²SCAN+rVV10's least direct gap, at Γ, is allowed: its Kane energy 2|p|²/m is 3.74 eV, as a mean over polarisations (5.6 across c and 0.00 along c). That is summed over the 2 transitions within about 0.03 eV of the lowest. Another strong transition lies only 0.14 eV higher, and isn't counted.", "Some polarisation reaches 1 per μm at 1.93 eV, and at 2.15 eV all of them do, a spread of 0.23 eV. By axis, it is first reached at 1.93 eV across c and 2.15 eV along c.", "Up to 9 eV, the mean ε₂, smoothed by 0.1 eV, has a peak of 12 at 3.5 eV.", "Light of 589 nm lies above the direct gap, so the index there is the real part of a complex one, which we haven't tested and which can change fast with the wavelength. The mean index rises by 0.6921 from 656 to 486 nm, for an Abbe number of 3.7, which doesn't count, since the crystal absorbs at or near those wavelengths.", "Sunlight (AM1.5G) offers 20.4 mA/cm² above the band gap of 1.77 eV, of which a film 500 nm thick on a mirror, with no reflection at its front, absorbs 15.8 by direct transitions. With only the radiative loss of a perfect absorber with that gap, a film's efficiency would be 21.3%.", "Spin–orbit coupling, which is left out, narrows the least direct gap by 0.44 eV, and may move the onsets by as much. The absorption at 589 nm could then be much stronger. A solar cell's efficiency could be far from this one."]}, "run_times": {"this_property": ["HSE06 single point with band energies (5 atoms, 54 k-points, bands at 5 k-points): 16 s on 16 vCPUs (AMD EPYC).", "r²SCAN+rVV10 single point with independent-particle optics (5 atoms, 96 k-points, 48-point k-mesh for the optics, 79 bands, k·p interpolation between the k-points): 29 s on 4 vCPUs (AMD EPYC).", "r²SCAN+rVV10 single point with independent-particle optics (5 atoms, 96 k-points, 1 k-point for the optics, 27 empty bands): 18 s on 4 vCPUs (AMD EPYC).", "Together these used 7.4 vCPU-minutes."]}}